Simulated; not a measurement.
{"formula": "La3Fe2P2N3", "space_group": "I4/mmm", "property": "relaxed structure and formation energy", "method": {"name": "r²SCAN", "program": "dft", "known_error": "On magnetic metals in our tests, it missed measured formation enthalpies by 0.08 eV per atom and volumes by 2% on average. Its competing phases and elements may have used any of our builds. Put on one zero, their energies agreed within 0.13 meV per atom in nine of ten, but about one magnetic run in fifty ended in another state."}, "notes": ["A learned potential took the relaxation's first steps, and DFT finished it. No distortion of lower symmetry was looked for, except any that an order of spins or orbitals brings, so the crystal may be unstable against one.", "The hull is built from a list of measured and predicted phases of these elements, in the same method. Most of those were relaxed by a learned potential and then loosely by DFT, which in a few left the potential's cell as it was.", "In our tests the cohesive energies of 22 transition metals missed by 0.4 eV per atom on average, and a compound carries its elements' errors in proportion.", "The states at the Fermi level are averaged over about 0.1 eV.", "A label such as La1 counts that element's sites, in the structure's order.", "Our list of phases has no other structure of this formula, so none was compared.", "In square sheets of Fe in tetrahedra, r²SCAN gives moments that are too large, and often a gap. Real crystals with such sheets are mostly metals, with smaller moments or, as in FeSe and LiFeAs, no magnetic order.", "r²SCAN can give a metal moments that are too large, or that the real one lacks, and can choose the wrong order."], "caution": "Some of these results are doubtful; see the notes after them.", "values": {"formation_energy_eV_per_atom": -1.264, "energy_above_hull_meV_per_atom": 0, "cohesive_energy_eV_per_atom": 5.49, "band_gap_eV": 0.0, "states_at_fermi_level_per_eV_per_atom": 0.18, "unenhanced_sommerfeld_coefficient_mJ_per_K2_per_mol_of_atoms": 0.42, "density_g_per_cm3": 6.83, "volume_Å3_per_atom": 15.38, "magnetic_order": "antiferromagnetic", "kind_of_order_is_decided_in_this_method": true, "net_moment_μB_per_formula_unit": 0.0, "dimensions_of_bonding": 3, "is_polar": false, "nearest_neighbours_Å": {"P–N": 1.72, "Fe–P": 2.21, "La–N": 2.49}, "neighbours": {"La1": "6 N (2 at 2.49 and 4 at 2.68 Å) and 12 La (8 at 3.77 and 4 at 3.79 Å) [LaN₆ octahedron]", "La2": "5 N (1 at 2.65 and 4 at 2.68 Å), 4 P at 3.10 Å, 4 Fe at 3.30 Å and 8 La (4 at 3.77 and 4 at 3.79 Å) [1 more P at 3.85 Å]", "Fe": "4 P at 2.21 Å, 4 Fe at 2.68 Å and 4 La at 3.30 Å [FeP₄ tetrahedron, angles 106 to 118°]", "P": "1 N at 1.72 Å, 4 Fe at 2.21 Å and 4 La at 3.10 Å", "N1": "6 La (2 at 2.65 and 4 at 2.68 Å)", "N2": "1 P at 1.72 Å and 5 La (1 at 2.49 and 4 at 2.68 Å)"}, "lowest_mixture_of_other_formulas": [{"formula": "LaFeN2", "space_group": "P3_121", "share_of_atoms": 0.444, "formation_energy_eV_per_atom": -1.015, "structure_is_from": "Alexandria"}, {"formula": "LaP", "space_group": "Fm-3m", "share_of_atoms": 0.333, "formation_energy_eV_per_atom": -1.823, "structure_is_from": "the Materials Project"}, {"formula": "La2P3N7", "space_group": "C2/c", "share_of_atoms": 0.133, "formation_energy_eV_per_atom": -1.26, "structure_is_by_analogy": true}, {"formula": "Fe", "share_of_atoms": 0.089}], "energy_above_that_mixture_meV_per_atom": -38}, "structure": {"cell": {"a": 3.789, "c": 21.414}, "sites": [["La", "2a", 0, 0, 0], ["La", "4e", 0, 0, 0.3764], ["Fe", "4d", 0, 0.5, 0.25], ["P", "4e", 0, 0, 0.1965], ["N", "2b", 0, 0, 0.5], ["N", "4e", 0, 0, 0.1161]], "relaxed_in": "r²SCAN", "before_relaxation": {"source": "a guess, made by putting other elements into another crystal's structure, and relaxing or resizing it with learned potentials", "space_group": "I4/mmm", "cell": {"a": 3.78, "c": 21.302}, "sites": [["La", "2a", 0, 0, 0], ["La", "4e", 0, 0, 0.3754], ["Fe", "4d", 0, 0.5, 0.25], ["P", "4e", 0, 0, 0.1973], ["N", "2b", 0, 0, 0.5], ["N", "4e", 0, 0, 0.1167]]}}, "notes_on_the_results": {"notes": ["Through its 6 N, La1 shares edges with 12 La, and corners with 4 La (La–N–La 180°). Through its 5 N, La2 shares edges with 8 La, and corners with 5 La (La–N–La 173 to 180°). That count leaves out Fe and P.", "The formation energy is relative to double hcp La, ferromagnetic bcc Fe, black P (measured enthalpies usually start from red P or else from white P, which lies higher) and N₂ molecules.", "The relaxed crystal is itself among the listed phases, one built by analogy with a form of La₃Fe₂Si₂N₃.", "In its magnetic order, a distortion strains the crystal by up to 0.8%, which is averaged out in the structure that is given.", "Its electrons could fill whole bands, but these overlap the next by at least 0.79 eV."]}, "run_times": {"relaxation_and_ground_state": ["The learned potential PET-OMat, first guess at the structure, which DFT may not use (10 atoms): 15 s on 4 vCPUs (Intel Xeon).", "r²SCAN single point, 11 runs: from 11 s (10 atoms, 243 k-points, light settings) to 37 s (20 atoms, 100 k-points, spin-polarised, light settings) on 4 vCPUs (Intel Xeon), summing to 4.3 min.", "r²SCAN single point, 10 runs (spin-polarised): from 6 s (20 atoms, 100 k-points, light settings) to 42 s (20 atoms, 320 k-points) on 16 vCPUs, summing to 2.8 min.", "r²SCAN relaxation, 6 runs (spin-polarised): from 10 s (10 atoms, 256 k-points, 5 steps) to 29 s (10 atoms, 256 k-points, 13 steps) on 16 vCPUs, summing to 1.9 min.", "r²SCAN relaxation (10 atoms, 256 k-points, 5 steps): 18 s on 4 vCPUs (Intel Xeon).", "r²SCAN single point with band energies (20 atoms, 320 k-points, bands at 150 k-points, spin-polarised): 30 s on 16 vCPUs (AMD EPYC).", "Together these used 1.7 vCPU-hours."]}}